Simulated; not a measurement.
{"formula": "Ba2GdInTe5", "space_group": "Cmc2_1", "property": "relaxed structure and ground state", "method": {"name": "PBEsol", "program": "dft", "in_general": "The crystal is relaxed with density functional theory in a plane-wave PAW code, using PBEsol, a GGA functional, with spin. DFT starts from a learned potential's guess (PET-MAD or PET-OMat) where that lies near the starting structure, and from the starting structure too where the guess goes far. A few collinear magnetic orders are tried wherever a moment survives, and the relaxation keeps the starting symmetry unless such an order lowers it. All this is at 0 K, for perfectly ordered crystals, without zero-point energy, spin–orbit coupling, a Hubbard U or long-range dispersion forces.", "caveats": ["Spin–orbit coupling, which is left out, may narrow this gap. In our tests on 257 tellurides, pooled over methods from PBE and r²SCAN to hybrids and G₀W₀, it took 0.2 eV off the gap in the median, and up to 0.6."]}, "values": {"volume_Å3_per_atom": 35.08, "density_g_per_cm3": 6.23, "formation_energy_eV_per_atom": -1.312, "band_gap_eV": 0.65, "least_direct_gap_eV": 0.65, "magnetic_order": "antiferromagnetic", "net_spin_moment_μB_per_formula_unit": 0.0, "largest_atomic_spin_moment_μB": 6.9}, "structure": {"cell": {"a": 4.527, "b": 20.032, "c": 13.927}, "sites": [["Ba", "4a", 0, 0.119, 0], ["Ba", "4a", 0, 0.1296, 0.367], ["Gd", "4a", 0, 0.2085, 0.6665], ["In", "4a", 0, 0.4437, 0.2455], ["Te", "4a", 0, 0.0486, 0.6248], ["Te", "4a", 0, 0.2925, 0.0203], ["Te", "4a", 0, 0.3097, 0.3222], ["Te", "4a", 0, 0.3576, 0.6815], ["Te", "4a", 0, 0.4957, 0.922]], "relaxed_in": "PBEsol", "starting_structure": "a measured one from the Crystallography Open Database", "before_relaxation": {"space_group": "Cmc2_1", "cell": {"a": 4.501, "b": 20.064, "c": 14.078}, "sites": [["Ba", "4a", 0, 0.1191, 0], ["Ba", "4a", 0, 0.1308, 0.3674], ["Gd", "4a", 0, 0.2091, 0.6648], ["In", "4a", 0, 0.4442, 0.2483], ["Te", "4a", 0, 0.0499, 0.631], ["Te", "4a", 0, 0.292, 0.0218], ["Te", "4a", 0, 0.3097, 0.3166], ["Te", "4a", 0, 0.3562, 0.6818], ["Te", "4a", 0, 0.4959, 0.9207]]}}, "measured": ["The calculation began from the structure of COD 4330903 (Yin et al., Inorganic Chemistry, 2012, doi:10.1021/ic301655e)."], "notes_on_the_results": {"notes": ["Relaxed Ba₂GdInTe₅: space group Cmc2_1, 18 atoms in the primitive cell, 35.08 Å³ per atom, 6.23 g/cm³", "Neighbours: Ba1 and Ba2 have 8 Te at 3.43 to 3.94 Å. Gd has 6 Te at 3.00 to 3.25 Å [GdTe₆ octahedron, angles 83 to 96°]. In has 4 Te (1 at 2.74, 2 at 2.82 and 1 at 2.89 Å) [InTe₄, with angles of 95, 106, 107 and 121°]. Te1 has 2 In at 2.82 Å (107° apart), 1 Gd at 3.25 Å and 2 Ba at 3.78 and 3.94 Å. Te2 has 2 Gd at 3.05 Å (96° apart) and 3 Ba (2 at 3.48 and 1 at 3.49 Å). Te3 has 1 In at 2.89 Å, 2 Gd at 3.16 Å and 3 Ba (2 at 3.65 and 1 at 3.66 Å). Te4 has 1 Gd at 3.00 Å and 4 Ba (2 at 3.43 and 2 at 3.44 Å). Te5 has 1 In at 2.74 Å and 4 Ba (2 at 3.47 and 2 at 3.52 Å). The shortest Gd–In distance is 3.95 Å.", "Formation energy: −1.312 eV per atom, from bcc Ba (space group Im-3m), hcp Gd (space group P6_3/mmc, antiferromagnetic in PBEsol, unlike the real metal), tetragonal In (space group I4/mmm) and trigonal Te (space group P3_121).", "Magnetism: antiferromagnetic, with no net moment. Spins are opposed in all of the Gd–Gd pairs at 4.53 Å. The spins form (110) layers 1.8 to 2.6 Å apart, two up and two down. The moments within atomic spheres, whose radii are about 0.4 of each atom's shortest bond and so grow with it, are Gd ±6.90 μB.", "This is the lowest state found from seven collinear starts. On the structure relaxed from parallel spins, rougher runs with fewer k-points give the states these energies in meV per Gd, by the share of Gd–Gd pairs that are opposed: this order (all at 4.53 Å, half at 7.51 Å and half at 10.27 Å), −2.5; none at 4.53 Å, all at 7.51 Å and none at 10.27 Å, −0.4; none at 4.53 Å, all at 7.51 Å and all at 10.27 Å, −0.4; none at 4.53 Å, half at 7.51 Å and all at 10.27 Å, −0.3; parallel, 0. With the full k-points, and relaxed only where that promised a gain, this state lies 2.2 meV per Gd below parallel spins. Relaxing this order promised next to no gain, so its structure is the one to which the parallel start relaxed. The list leaves out further states, from −0.2 up.", "Band gap (PBEsol): 0.65 eV, direct. That is in the zone of the magnetic cell, which is twice as large as the crystal's primitive cell and folds its bands. Spin–orbit coupling, which is left out, may narrow this gap. In our tests on 257 tellurides, pooled over methods from PBE and r²SCAN to hybrids and G₀W₀, it took 0.2 eV off the gap in the median, and up to 0.6."]}, "run_times": {"this_calculation": ["The learned potential PET-OMat, first guess at the structure, which DFT may not use (18 atoms): 18 s on 4 vCPUs (AMD EPYC).", "PBEsol single point, 7 runs (spin-polarised): from 21 s (18 atoms, 20 k-points, light settings) to 2.7 min (36 atoms, 10 k-points, light settings) on 4 vCPUs (AMD EPYC), summing to 7.7 min.", "PBEsol single point, 4 runs (spin-polarised): from 11 s (36 atoms, 12 k-points, light settings) to 29 s (18 atoms, 80 k-points) on 16 vCPUs (AMD EPYC), summing to 70 s.", "PBEsol relaxation, 4 runs (spin-polarised): from 45 s (18 atoms, 80 k-points, 2 steps) to 2.9 min (18 atoms, 40 k-points, 8 steps) on 16 vCPUs, summing to 6.8 min.", "PBEsol single point with band energies, 2 runs (36 atoms, 40 k-points, spin-polarised): 82 s (bands at 5 k-points) and 8.7 min (bands at 63 k-points) on 16 vCPUs.", "Together these used 5.3 vCPU-hours."]}}